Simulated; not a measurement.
{"formula": "Tm2Ti2O7", "space_group": "Fd-3m", "property": "point defect", "of": {"defect": "Nb on Ti's site"}, "method": {"name": "r²SCAN supercell at one k-point, searched from several starting structures in PBEsol, relaxed in VASP, given its energies by single points in our DFT code, corrected for its size, and set against HSE06's band edges", "program": "VASP 6.6.1 for the supercells' structures, with our DFT code for their energies, our DFT code for the band edges and the permittivity, and pydefect 0.10.1 for the correction", "known_error": "Twenty donors' levels were 0.15 eV from measured ones on average, but the seven deeper than 0.1 eV were 0.4 off and the worst 1.4; formation energies were 0.5 eV off for Schottky and Frenkel pairs, nearly all in halides, and a like calculation of neutral oxygen vacancies was 0.8 eV off. All those tests but the oxygen vacancies' had VASP's energies for the supercells, and not our DFT code's. The cells weren't relaxed again in our DFT code, which would usually change the energies only slightly."}, "notes": ["Aligned by the mean electrostatic potential, HSE06's valence-band top lies 0.69 eV below r²SCAN's, and its conduction-band bottom 0.55 eV above r²SCAN's, whose gap is 3.17 eV with the supercell's settings. The 4f electrons of Tm are held in the core, so any band edge, level or trapping that they would bring is left out. Unless it is said below, a deep level stays put while those edges move, so its depth changes by that edge's shift.", "Where Nb has a partly filled d or f shell, its levels are less sure, since r²SCAN misplaces such a shell.", "Each charge's spin was chosen at a k-point that splits degenerate levels, and in PBEsol unless another came close there, so a higher one may be the true one. Only the nearest neighbours are listed, so longer bonds may be left out. In such a compound of Ti, HSE06's gap may be too wide as well as too narrow, and the levels' depths err with it. The edges' error also passes into the formation energies of charged states, and of those with a shallow or localised carrier.", "The remaining notes are on the crystal's structure and ground state.", "A real form can lie above another if it is made at high pressure or temperature. DFT can also misrank two forms, as r²SCAN puts rutile above anatase, and hcp Co above bcc.", "Tm is calculated as trivalent, with its 4f electrons held in the core, so their moment and levels are left out. Its PAW file is pslibrary's, regenerated with an added f projector that was set by agreement with VASP.", "Tm's empty 4f level may really lie below the conduction band, and narrow the gap.", "The gap in r²SCAN is usually too narrow, unless a real 4f level lies inside it."], "caution": "Some of these results are doubtful; see the notes after them.", "structure": {"origin_choice": 2, "cell": {"a": 9.996}, "sites": [["Tm", "16c", 0, 0, 0], ["Ti", "16d", 0.5, 0.5, 0.5], ["O", "8a", 0.125, 0.125, 0.125], ["O", "48f", 0.4176, 0.125, 0.125]], "relaxed_in": "r²SCAN", "starting_structure": "a calculated one from the Materials Project"}, "values": {"host_band_gap_eV": 4.41, "stable_charges": [1], "further_charges_may_be_stable": true, "transition_levels": [], "formation_energy_with_fermi_level_at_valence_band_top_eV": {"+1": -2.82}, "formation_energy_with_fermi_level_in_mid_gap_eV": -0.61, "growth_for_these_energies": {"favours_the_defect": "most", "chemical_potentials_from_elements_at_0_K_eV": {"Nb": -2.32, "Ti": -3.25}, "in_equilibrium_with": ["solid Tm₂TiO₅ from the Materials Project", "solid TmNbO₄ from the Materials Project", "solid Tm₃Ti₄O₁₂ (structure by analogy)"]}}, "ground_state": {"method": "r²SCAN", "program": "our DFT code", "energy_above_hull_meV_per_atom": 16, "magnetic_order_without_4f_moments": "none"}, "notes_on_the_results": {"notes": ["Charges from +1 to −1 were calculated, in a supercell of 88 atoms whose images lie 10.0 Å apart. There, at one mean-value k-point, away from Γ, VASP relaxed ten defect structures with PBEsol, and then, with r²SCAN, the best at each charge that the defect held. A relaxation stops, often at its first step in the second functional, once it is predicted to gain under 4 meV more in the first or 8 meV in the second, and that gain is counted. One that runs out of steps may have up to 50 meV left. The size correction (after Kumagai and Oba) uses a static permittivity of over 200.", "The formation energies and levels are from single points in our DFT code with r²SCAN, at the same k-point, on the structures that VASP relaxed: the perfect cell's and the defect's at charges of +1, 0 and −1, and also as the trapped electron distorts it. The elements' energies are our DFT code's too, as the chemical potentials are. The structures, the spins, the orbitals that decide which states count and the relaxation that follows a capture are VASP's. So are r²SCAN's own gap and band edges above. Our DFT code holds the 4f electrons of Tm in the core too, with an f projector that was set by agreement with VASP.", "At a charge of +1, it has 6 O at 1.98 Å, where Ti had 6 O at 1.95 Å. At a charge of −1, it has 6 O at 2.00 to 2.07 Å, where Ti had 6 O at 1.95 Å.", "The following capture's numbers are only for information, and aren't settled, since the energy of one of its two charges isn't. At a charge of −1 the defect can capture a hole from the valence-band top, which frees 3.32 eV. The atoms then move, by 2.1 amu^½ Å in mass-weighted distance, and give 1.00 eV to phonons, so the emission peaks at 2.32 eV. Of that relaxation, 0.30 eV is the correction for the cell's size, mostly for the ions' polarisation beyond it. The motion and its forces are only those within the cell. By the forces that set off that motion, the phonons' mean energy is 57 meV, and so the Huang–Rhys factor is 18. That makes the band 0.56 eV wide at half its height in the cold, and 0.63 eV at 300 K. The two states' parabolas cross 1.3 eV up, which is the classical barrier to capture without light. Any error in HSE06's gap passes into these energies. This capture is at the level (0/−1), 3.32 eV above the valence-band top and 1.09 eV below the conduction-band bottom. That isn't among the levels above, since the state at a charge of 0 misses being stable by 0.24 eV where it comes nearest. In that state, with one unpaired electron and 53% of the atoms' spin on one Nb, it has 6 O at 2.00 to 2.05 Å, where Ti had 6 O at 1.95 Å.", "At a charge of −1, but for the move of the conduction-band bottom to HSE06's, electrons are bound hardly more deeply than in the perfect crystal, if at all, and may lie on the host. So that charge isn't counted. Whether a charge more negative than +1 is stable isn't known, since that turns on an energy that this method can't give.", "These numbers aren't settled, and are only for information. With the Fermi level at the valence-band top, the formation energy came out at 0.97 eV at a charge of 0 and 4.29 eV at −1. Counted from the valence-band top, the runs put the level (+1/−1) at 3.56 eV.", "O₂ is taken as no richer than at 1000 K and 1 bar, and all else is at 0 K. With the Fermi level less than 2.82 eV above the valence-band top its energy is below zero, so it would form until it had pushed the Fermi level back.", "The remaining notes are on the crystal's structure and ground state.", "The crystal lies 16 meV per atom above another structure of this formula, one from the Materials Project in space group P2_1."]}, "run_times": {"this_property": ["Our DFT code, r²SCAN single point (22 atoms, 4×4×4 k-mesh): 8 s on 4 vCPUs (AMD EPYC).", "Our DFT code, HSE06 single point with band energies (22 atoms, 3×3×3 k-mesh, bands at 1 k-point): 32 s on 16 vCPUs (AMD EPYC).", "Our DFT code, r²SCAN single point with band energies (22 atoms, 4×4×4 k-mesh, bands at 4 k-points): 5 s on 4 vCPUs (AMD EPYC).", "Our DFT code, r²SCAN DFPT Γ-point phonons, permittivity and Born charges with their ground state (22 atoms, 4×4×4 k-mesh, 6×6×6 k-mesh for the field's response in a reduced basis): 6.0 min on 16 vCPUs (AMD EPYC).", "pydefect, finite-size charge corrections, 18 runs: 2 to 6 s each on 4 vCPUs, summing to 55 s.", "Our DFT code, r²SCAN single point, 5 runs (88 atoms, 1 k-point): from 10 s (charged cell) to 25 s on 16 vCPUs (Intel Xeon), summing to 79 s.", "Our DFT code, r²SCAN single point with band energies (22 atoms, 4×4×4 k-mesh, bands at 14 k-points): 4 s on 16 vCPUs (Intel Xeon).", "Its runs, timed or not, include those on the perfect crystal, and any on an element, but not those behind its hull of competing phases."]}}